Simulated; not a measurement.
{"material": "TaNi3", "space_group": "I4/mmm (139)", "method": "Plane-wave PAW DFT in our DFT code, on a perfect, fully ordered crystal, which may really be disordered, or stable only at another pressure or temperature. The main method, r²SCAN, relaxed it at 0 K within its space group, and searched its primitive cell for a lower electronic or magnetic state. Its Fermi surface is in r²SCAN, PBEsol, LAK (the meta-GGA of Lebeda, Aschebrock and Kümmel), HSE06 and r²SCAN with spin–orbit coupling, all from that structure and any moments, with no further search. Spin–orbit coupling is left out unless it's named. The interpolated bands were cut into sheets at a row of energies, for a thermal mean at 295 K, and Chambers's formula was summed over the electrons' semiclassical orbits on them, without magnetic breakdown. Except in any section on phonons, the scattering isn't calculated. Every state is assumed to have either the same mean free path λ or the same relaxation time, whose size then cancels from the weak-field Hall coefficient.", "definitions": "The Hall tensor R is that of E = (R B) × J, and is negative for electrons. Its mean is a third of its trace. The Hall density is 1/|eR|, from that mean, and counts the carriers only for a single round pocket. ρλ is the resistivity times an equal path, and its mean is that of the mean conductivity. The Hall mobility is the size of the mean R over the mean resistivity, so in an anisotropic metal it mixes directions. It's left out where the anisotropy is extreme, or puts it above the mobility for every choice of axes. The ballistic conductance is per area of the named plane. x lies along a, y in the plane of a and b, and z at right angles to both.", "tests": "Our tests, as shares of a Hall tensor's largest component (or of 0.5e-10 m³/C, if that is more), for assumed scattering: in the main method, finer meshes and sheets moved about 4,000 metals' tensors at 0 K by a median 0.3%, about one in 100 by over 10%, and the worst by 56%. Our own sum over the triangles stands in for the orbits where the usual sheets failed, where ρλ differs over tenfold between directions, or where the tensors at 0 and 295 K lie very far apart. In PBEsol, VASP with BoltzTraP2 repeated 131 cells of up to 8 atoms within a median 2.5% for equal paths and 5% for equal times, though a tenth were over about 20% off, and the worst 73%. The finer settings moved the mean transverse magnetoresistance at 100 T nm by a median 0.3% of itself and up to 20%, where it's over 0.001%. HSE06's k-mesh is twice as coarse as the others', and neither it nor the phonons' meshes were tested.", "lab_check": "Our Hall coefficients missed their lab check, which was fixed beforehand for equal paths. In 15 nonmagnetic compounds at room temperature, two of them silicides and none an aluminide, the main method's differed from the measured ones by a median 59%, with one sign wrong, and 5 of 14 elements' signs were wrong too. For equal times the compounds' differed by 57%, with no sign wrong. With the phonons' own scattering they differed by 39%, with no sign wrong, in the 14 that gave a value. Most of the measurements are of films or were read off figures, and three doubtful ones were left out. Other studies of three of our worst misses, which we looked for only afterwards, differ from those used by up to tenfold and lie nearer to ours, so these figures may overstate our errors up to twofold.", "series": ["The Ni–Ta system: Hall coefficients", "Crystals in I4/mmm with 1+2 Ni and 1 X in the primitive cell: Hall coefficients", "Crystals in I4/mmm with 1 Ta and 1+2 X in the primitive cell: Hall coefficients"], "with_the_phonons'_scattering": {"method": "The linearised Boltzmann equation was solved at 295 K, at each functional's own 0 K lattice and without spin–orbit coupling, with harmonic phonons and their couplings from density-functional perturbation theory. It leaves out thermal expansion, anharmonicity, defects and all other scattering. The mean free path is ρλ over the resistivity, averaged over three axes.", "by_method": {"r²SCAN": {"Hall_coefficient_1e-10_m3_C": {"field along a": 1.97, "field along c": 1.36, "mean": 1.77}, "resistivity_uohm_cm": {"along a": 8.71, "along c": 11.5, "mean": 9.48}, "mean_free_path_nm": 14.0, "Hall_mobility_cm2_V_s": 19.0, "cell_lengths_A": [3.599, 3.599, 7.415]}, "PBEsol": {"Hall_coefficient_1e-10_m3_C": {"field along a": 1.78, "field along c": 1.51, "mean": 1.7}, "resistivity_uohm_cm": {"along a": 8.38, "along c": 12.3, "mean": 9.37}, "mean_free_path_nm": 14.1, "Hall_mobility_cm2_V_s": 18.0, "cell_lengths_A": [3.589, 3.589, 7.392]}, "RPBE": {"Hall_coefficient_1e-10_m3_C": {"field along a": 1.95, "field along c": 1.42, "mean": 1.77}, "resistivity_uohm_cm": {"along a": 9.45, "along c": 13.4, "mean": 10.5}, "mean_free_path_nm": 13.1, "Hall_mobility_cm2_V_s": 17.0, "cell_lengths_A": [3.665, 3.665, 7.553]}}, "the_resistivity's_lab_check": "This method missed its lab check. At room temperature the main method differed from the measured phonon-limited resistivities of 10 compounds by a factor of 1.6 on average (7 too low). Studies of one compound can differ by 70%. It differed from 16 less certain values, most of which include defects' resistance, by a factor of 1.9 on average (15 too low)."}, "Hall_coefficient_at_295_K_for_assumed_scattering_1e-10_m3_C": {"r²SCAN": {"equal_mean_free_paths": {"field along a": 1.44, "field along c": 0.346, "mean": 1.08}, "equal_relaxation_times": {"field along a": 1.58, "field along c": 3.17, "mean": 2.11}}, "PBEsol": {"equal_mean_free_paths": {"field along a": 1.2, "field along c": 0.45, "mean": 0.951}, "equal_relaxation_times": {"field along a": 1.41, "field along c": 3.14, "mean": 1.99}}, "LAK": {"equal_mean_free_paths": {"field along a": 1.83, "field along c": -0.013, "mean": 1.22}, "equal_relaxation_times": {"field along a": 1.77, "field along c": 3.41, "mean": 2.32}}, "HSE06": {"equal_mean_free_paths": {"field along a": 1.18, "field along c": 0.233, "mean": 0.865}, "equal_relaxation_times": {"field along a": 1.35, "field along c": 2.19, "mean": 1.63}}, "r²SCAN with spin–orbit coupling": {"equal_mean_free_paths": {"field along a": 1.3, "field along c": 0.434, "mean": 1.01}, "equal_relaxation_times": {"field along a": 1.47, "field along c": 3.2, "mean": 2.04}}}, "its_mean_for_equal_paths": {"sign": "All 5 methods with a value have it positive, though they share that assumption.", "range_across_methods_1e-10_m3_C": 0.355, "as_percent_of_their_mean_size": 35.0}, "from_that_mean": {"r²SCAN": {"sign": "as of holes", "Hall_density_1e22_per_cm3": 5.8, "Hall_density_per_atom": 0.696, "Hall_mobility_for_each_nm_of_path_cm2_V_s": 0.805}, "PBEsol": {"sign": "as of holes", "Hall_density_1e22_per_cm3": 6.56, "Hall_density_per_atom": 0.788, "Hall_mobility_for_each_nm_of_path_cm2_V_s": 0.713}, "LAK": {"sign": "as of holes", "Hall_density_1e22_per_cm3": 5.12, "Hall_density_per_atom": 0.615, "Hall_mobility_for_each_nm_of_path_cm2_V_s": 0.898}, "HSE06": {"sign": "as of holes", "Hall_density_1e22_per_cm3": 7.21, "Hall_density_per_atom": 0.866, "Hall_mobility_for_each_nm_of_path_cm2_V_s": 0.645}, "r²SCAN with spin–orbit coupling": {"sign": "as of holes", "Hall_density_1e22_per_cm3": 6.17, "Hall_density_per_atom": 0.74, "Hall_mobility_for_each_nm_of_path_cm2_V_s": 0.756}}, "by_band_in_r²SCAN_for_equal_paths": {"about": "The bands near the Fermi level, upwards in energy, but for those with next to no part. Two that a screw axis sticks together on a face of the zone count as one.", "bands": [{"percent_of_the_conductivity": 8.4, "part_of_the_mean_Hall_coefficient_1e-10_m3_C": 0.619}, {"percent_of_the_conductivity": 91.6, "part_of_the_mean_Hall_coefficient_1e-10_m3_C": 0.457}]}, "magnetoresistance": {"about": "The rise of the resistivity in a field, in % and to no finer than 0.001, for equal paths. It depends only on the field times the path. A mean is over fields and currents along x, y and z. These values have no lab check.", "transverse_mean": {"r²SCAN": {"100 T nm": 0.17, "1000 T nm": 11.0}, "PBEsol": {"100 T nm": 0.18, "1000 T nm": 12.0}, "LAK": {"100 T nm": 0.13, "1000 T nm": 9.5}, "HSE06": {"100 T nm": 0.19, "1000 T nm": 12.0}, "r²SCAN with spin–orbit coupling": {"100 T nm": 0.17, "1000 T nm": 12.0}}, "longitudinal_mean": {"r²SCAN": {"100 T nm": 0.16, "1000 T nm": 11.0}, "PBEsol": {"100 T nm": 0.16, "1000 T nm": 11.0}, "LAK": {"100 T nm": 0.14, "1000 T nm": 10.0}, "HSE06": {"100 T nm": 0.15, "1000 T nm": 10.0}, "r²SCAN with spin–orbit coupling": {"100 T nm": 0.16, "1000 T nm": 11.0}}, "in_r²SCAN_at_100_T_nm": {"field along x": {"current along x": 0.2, "current along y": 0.064, "current along z": 0.29}, "field along y": {"current along x": 0.064, "current along y": 0.2, "current along z": 0.29}, "field along z": {"current along x": 0.17, "current along y": 0.17, "current along z": 0.07}}}, "Fermi_surface": {"r²SCAN": {"rho_lambda_1e-16_ohm_m2": {"along a": 12.8, "along c": 14.8, "mean": 13.4}, "mean_speed_1e5_m_s": 5.13, "ballistic_conductance_1e15_S_m2": {"(001)": 0.521, "(100)": 0.552, "(110)": 0.6, "(101)": 0.545, "(111)": 0.591}}, "PBEsol": {"rho_lambda_1e-16_ohm_m2": {"along a": 12.3, "along c": 15.9, "mean": 13.3}, "mean_speed_1e5_m_s": 4.93, "ballistic_conductance_1e15_S_m2": {"(001)": 0.502, "(100)": 0.564, "(110)": 0.614, "(101)": 0.552, "(111)": 0.6}}, "LAK": {"rho_lambda_1e-16_ohm_m2": {"along a": 13.7, "along c": 13.3, "mean": 13.6}, "mean_speed_1e5_m_s": 5.15, "ballistic_conductance_1e15_S_m2": {"(001)": 0.545, "(100)": 0.519, "(110)": 0.565, "(101)": 0.531, "(111)": 0.568}}, "HSE06": {"rho_lambda_1e-16_ohm_m2": {"along a": 11.8, "along c": 18.4, "mean": 13.4}, "mean_speed_1e5_m_s": 6.85, "ballistic_conductance_1e15_S_m2": {"(001)": 0.459, "(100)": 0.579, "(110)": 0.627, "(101)": 0.557, "(111)": 0.609}}, "r²SCAN with spin–orbit coupling": {"rho_lambda_1e-16_ohm_m2": {"along a": 12.7, "along c": 15.1, "mean": 13.4}, "mean_speed_1e5_m_s": 5.06, "ballistic_conductance_1e15_S_m2": {"(001)": 0.514, "(100)": 0.554, "(110)": 0.603, "(101)": 0.546, "(111)": 0.592}}}, "at_0_K": {"Hall_coefficient_1e-10_m3_C": {"r²SCAN": {"equal_mean_free_paths": {"field along a": 1.41, "field along c": 0.372, "mean": 1.06}, "equal_relaxation_times": {"field along a": 1.56, "field along c": 3.16, "mean": 2.09}}}, "largest_change_of_a_component_with_finer_meshes_and_sheets_in_r²SCAN": {"equal_mean_free_paths": {"1e-10_m3_C": 0.001, "percent_of_the_largest_component": 0.1}, "equal_relaxation_times": {"1e-10_m3_C": 0.003, "percent_of_the_largest_component": 0.1}}}, "copper_calculated_likewise": {"Hall_coefficient_at_295_K_1e-10_m3_C": {"with_the_phonons'_scattering": {"r²SCAN": -0.399, "PBEsol": -0.389, "RPBE": -0.477}, "equal_mean_free_paths": {"r²SCAN": -0.357, "PBEsol": -0.358, "LAK": -0.35, "HSE06": -0.375}, "equal_relaxation_times": {"r²SCAN": -0.452, "PBEsol": -0.453, "LAK": -0.444, "HSE06": -0.472}}, "transverse_magnetoresistance_at_100_T_nm_percent": {"r²SCAN": 0.027, "PBEsol": 0.027, "LAK": 0.027, "HSE06": 0.028}}, "structure_in_r²SCAN": {"conventional_cell": {"lengths_A": [3.5992, 3.5992, 7.4149], "angles_deg": [90.0, 90.0, 90.0]}, "primitive_vectors_A": [[-1.7996, 1.7996, 3.7075], [1.7996, -1.7996, 3.7075], [1.7996, 1.7996, -3.7075]], "fractional_sites": [["Ta", 0.0, 0.0, 0.0], ["Ni", 0.5, 0.5, 0.0], ["Ni", 0.75, 0.25, 0.5], ["Ni", 0.25, 0.75, 0.5]]}, "run_times": ["r²SCAN relaxation of the crystal, with a search for lower electronic states, in our DFT code (4 atoms): 628 s on 32 vCPUs (Intel Xeon).", "r²SCAN Fermi sheets at 295 K, with their orbits in a magnetic field, in our DFT code (4 atoms): 29 s on 16 vCPUs (AMD EPYC 9R45).", "r²SCAN Fermi sheets at 0 K, with their orbits in a magnetic field, in our DFT code, 2 runs (4 atoms): 14 to 41 s each on 16 vCPUs (AMD EPYC, Intel Xeon).", "PBEsol Fermi sheets at 295 K, with their orbits in a magnetic field, in our DFT code (4 atoms): 21 s on 16 vCPUs (AMD EPYC).", "LAK Fermi sheets at 295 K, with their orbits in a magnetic field, in our DFT code (4 atoms): 88 s on 16 vCPUs (Intel Xeon).", "HSE06 Fermi sheets at 295 K, with their orbits in a magnetic field, in our DFT code (4 atoms): 118 s on 16 vCPUs (Intel Xeon).", "r²SCAN with spin–orbit coupling Fermi sheets at 295 K, with their orbits in a magnetic field, in our DFT code (4 atoms): 124 s on 16 vCPUs (Intel Xeon).", "r²SCAN phonons and their Hall coefficient, in our DFT code (4 atoms): 2,424 s on 32 vCPUs (Intel Xeon).", "PBEsol relaxation of the crystal, with a search for lower electronic states, in our DFT code (4 atoms): 268 s on 32 vCPUs (Intel Xeon).", "PBEsol phonons and their Hall coefficient, in our DFT code (4 atoms): 1,716 s on 32 vCPUs (Intel Xeon).", "RPBE relaxation of the crystal, with a search for lower electronic states, in our DFT code (4 atoms): 655 s on 32 vCPUs (Intel Xeon).", "RPBE phonons and their Hall coefficient, in our DFT code (4 atoms): 1,172 s on 32 vCPUs (AMD EPYC)."]}